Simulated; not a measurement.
{"formula": "Mn3CrO8", "space_group": "P6_3mc", "property": "lattice thermal conductivity", "of": {"temperature_K": 300}, "method": {"name": "the phonons' Boltzmann equation with three-phonon, four-phonon and isotope scattering but none by spins, and wave-like tunnelling between branches, on forces from r²SCAN+U", "program": "The DFT code, phono3py 4.13 and FourPhonon 1.3, with our own scripts for the force constants", "known_error": "In our test of r²SCAN near 300 K on 44 crystals that are bonded in three dimensions, it lay typically 13% above single crystals' measured values and 50% above polycrystals', and one in ten was off by a factor of 2. None of those was a metal or a magnet, or held hydrogen."}, "notes": ["The conductivity is a mean over directions, for the perfect lattice as it is at 0 K, whether or not that survives to this temperature.", "The force constants were fitted to the forces in 58 randomly displaced supercells, with Born charges found by perturbation theory with PBEsol+U, on the crystal as relaxed in that, with a U of 2.8 eV on Cr and 3.9 eV on Mn.", "The forces are those of the ferromagnetic state that was calculated, at 0 K. Heat that the spins carry is left out, and so is their scattering of phonons. That scattering would lower the lattice's part, above all where the spins are disordered. In our test at 300 K, MnF₂, MnO and MnTe, and NiO and Fe₂O₃ with a U, came out at 0.7 to 1.4 times their measured conductivities, but Cr₂O₃ at 3.4 times.", "The strongest bonds set the cubic forces' share, which says little of a loosely held atom.", "The carriers' medians are weighted by the heat that each mode carries, and that of the free path needn't be the product of the other two. These medians follow whichever modes still carry the heat, so more scattering can raise them.", "Branches are counted from the lowest at each wavevector.", "The phonons' mesh has 245 wavevectors, and a listed mode's share of the heat is that of all its equivalent wavevectors together. The modes nearest Γ also stand for the longer waves that the mesh misses, so their shares, and those of the lowest frequencies, depend on the mesh.", "Tunnelling between branches is in the conductivity, and is left out of the shares of the heat and of the medians.", "The crystal is taken as perfectly ordered, and any mixing of its elements on one kind of site, as in a solid solution, would usually lower the conductivity, and greatly if their masses differ widely.", "An element's sites are numbered in the order in which the structure lists them.", "The heat capacity and the diffusivity too are the vibrations' alone.", "Wavevectors q are in the reciprocal axes of the conventional cell.", "The remaining notes are on the crystal's structure and ground state.", "In our tests on oxides, the gap in r²SCAN with a U missed measured ones by 0.5 eV on average, and was about as often too wide as too narrow.", "r²SCAN+U can choose the wrong magnetic order, or give one to a crystal that really has none."], "values": {"conductivity_W_per_m_K": 22, "conductivity_by_axis_W_per_m_K": {"a": 22, "b": 22, "c": 20}, "isotopically_pure_conductivity_W_per_m_K": 22, "conductivity_in_100_nm_grains_W_per_m_K": 11, "conductivity_by_axis_within_one_100_nm_grain_W_per_m_K": {"a": 11, "b": 11, "c": 9.7}, "frequency_below_which_heat_is_carried_in_100_nm_grains_cm-1": {"50%": 116, "90%": 255}, "percent_of_heat_by_the_lowest_three_branches_in_100_nm_grains": 58, "lattice_thermal_diffusivity_mm2_per_s": 7.6, "isochoric_heat_capacity_MJ_per_m3_K": 2.85, "heat_carriers": {"median_free_path_nm": 89, "median_speed_km_per_s": 4.0, "median_lifetime_ps": 21, "percent_of_heat_capacity_that_carries_half_the_heat": 0.87}, "frequency_below_which_heat_is_carried_cm-1": {"50%": 88, "90%": 176}, "percent_of_heat_by_frequency_cm-1": {"0 to 50": 12, "50 to 100": 51, "100 to 150": 22, "150 to 200": 8, "200 to 250": 3, "250 to 300": 2, "over 300": 3}, "percent_of_heat_by_branch": {"1": 26, "2": 23, "3": 25, "4": 6, "5": 9, "6": 2, "7 to 72": 9}, "modes_that_carry_the_most_heat": [{"branch": 3, "at": "q = (1/7, 0, 0)", "equivalent_wavevectors": 6, "frequency_cm-1": 77, "speed_km_per_s": 7.8, "lifetime_ps": 39, "percent_of_heat": 8.8}, {"branch": 1, "at": "q = (1/7, 0, 1/5)", "equivalent_wavevectors": 12, "frequency_cm-1": 50, "speed_km_per_s": 4.0, "lifetime_ps": 68, "percent_of_heat": 6.7}, {"branch": 3, "at": "q = (1/7, 0, 1/5)", "equivalent_wavevectors": 12, "frequency_cm-1": 90, "speed_km_per_s": 7.1, "lifetime_ps": 22, "percent_of_heat": 6.6}, {"branch": 2, "at": "q = (1/7, 0, 0)", "equivalent_wavevectors": 6, "frequency_cm-1": 45, "speed_km_per_s": 4.5, "lifetime_ps": 62, "percent_of_heat": 4.6}, {"branch": 2, "at": "q = (1/7, 0, 1/5)", "equivalent_wavevectors": 12, "frequency_cm-1": 53, "speed_km_per_s": 4.3, "lifetime_ps": 38, "percent_of_heat": 4.2}, {"branch": 1, "at": "q = (1/7, 0, 0)", "equivalent_wavevectors": 6, "frequency_cm-1": 35, "speed_km_per_s": 3.8, "lifetime_ps": 70, "percent_of_heat": 3.8}, {"branch": 3, "at": "q = (0, 0, 1/5)", "equivalent_wavevectors": 2, "frequency_cm-1": 52, "speed_km_per_s": 6.8, "lifetime_ps": 75, "percent_of_heat": 3.5}, {"branch": 2, "at": "q = (1/7, 0, 2/5)", "equivalent_wavevectors": 12, "frequency_cm-1": 75, "speed_km_per_s": 4.0, "lifetime_ps": 33, "percent_of_heat": 2.6}], "heat_capacity_weighted_anharmonic_linewidth_percent_of_frequency": 0.69, "cubic_forces_at_classical_thermal_displacements_percent_of_harmonic": 12, "four_phonon_percent_of_heat_carrying_phonons_scattering": 2, "tunnelling_percent_of_conductivity": 2}, "structure": {"cell": {"a": 5.674, "c": 8.724}, "sites": [["Mn", "6c", 0.168, 0.832, 0], ["Cr", "2b", "1/3", "2/3", 0.2797], ["O", "2a", 0, 0, 0.1059], ["O", "2b", "1/3", "2/3", 0.8894], ["O", "6c", 0.168, 0.832, 0.3889], ["O", "6c", 0.479, 0.521, 0.1268]], "relaxed_in": "r²SCAN+U (U = 1.7 eV on Mn and 1 eV on Cr)", "starting_structure": "a calculated one from the Materials Project"}, "ground_state": {"method": "r²SCAN+U", "program": "dft", "energy_above_hull_meV_per_atom": 63, "magnetic_order": "ferromagnetic"}, "notes_on_the_results": {"notes": ["The conductivity would be 2% higher without four-phonon scattering, and unchanged in the relaxation-time approximation.", "Our own correction for the longest sound waves, which phono3py's mesh samples poorly, gives 17% of the conductivity.", "The grains' walls are taken to scatter every phonon. The conductivity in grains includes 0.39 W/(m K) of tunnelling, which was calculated again with the walls' scattering added to the modes' widths. The values by axis within one grain include tunnelling.", "By the fitted force constants, the lowest optical mode at Γ is 118 cm⁻¹, moving the atoms mostly perpendicular to c, with 61% of its kinetic energy on Mn and 33% on O (12% on O3); and the lowest mode of the waves that double the cell, at A, is 71 cm⁻¹, moving the atoms mostly perpendicular to c, with 51% of its kinetic energy on Mn, 35% on O (13% on O3 and 12% on O4) and 14% on Cr. A mode can be low because its atoms are heavy, so these shares needn't show which atom is held most loosely.", "A separate calculation of its harmonic spectrum, by frozen waves, found no imaginary mode at its own wavevectors."]}, "run_times": {"this_property": ["Drawing of randomly displaced supercells: 2 s on 4 vCPUs (AMD EPYC).", "r²SCAN+U single point, 62 runs (spin-polarised): from 30 s (72 atoms, 2×2×2 k-mesh) to 4.6 min (120 atoms, 12 k-points) on 16 vCPUs, summing to 1.9 h.", "PBEsol+U single point, 16 runs (24 atoms, spin-polarised): from 17 s (48 k-points, light settings) to 2.5 min (288 k-points) on 4 vCPUs (Intel Xeon), summing to 14 min.", "PBEsol+U search for the lowest filling of the orbitals, 2 runs (24 atoms, 18 k-points, spin-polarised, light settings): 39 s to 3.4 min each on 4 vCPUs (Intel Xeon).", "PBEsol+U relaxation (24 atoms, 100 k-points, spin-polarised, 5 steps): 49 s on 16 vCPUs (Intel Xeon).", "PBEsol+U single point with band energies, 2 runs (24 atoms, 245 k-points, spin-polarised): 26 s (bands at 67 k-points) and 59 s (bands at 41 k-points) on 16 vCPUs (Intel Xeon).", "PBEsol+U DFPT permittivity and Born charges with their ground state (24 atoms, 245 k-points, further k-points of its own for the field's response, spin-polarised): 3.4 min on 16 vCPUs (Intel Xeon).", "phono3py and FourPhonon, phonon Boltzmann transport with three-phonon scattering and randomly sampled four-phonon processes, after a fit of force constants to given forces (24 atoms, 245 three-phonon q-points): 3.2 min on 16 vCPUs (AMD EPYC).", "Together these used 34 vCPU-hours."]}}